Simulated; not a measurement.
{"formula": "Ba2WS5", "space_group": "I4mm", "property": "refractive index and optical absorption", "method": {"name": "r²SCAN+rVV10 by independent particles, moved to HSE06's gap, without excitons, local fields, phonons or spin–orbit coupling", "program": "dft", "known_error": "In our tests on 54 crystals with direct gaps over 1.2 eV, it missed the refractive index measured below the gap by 3% on average, while Abbe numbers were about a quarter too high, and absorption near the edge was often only half the measured."}, "notes": ["If p, d or f levels of W form a band edge, spin–orbit coupling mixes them, which can brighten a weak or forbidden transition, though not one that parity forbids, and can shrink the spread between polarisations.", "The onsets share the error of HSE06's gap. In our tests on 150 semiconductors to which it gave 1 to 4 eV, HSE06 missed the measured gap by 0.3 eV on average, and was up to about 1 eV too narrow in ionic ones.", "Coordinates of k are in the reciprocal axes of the conventional cell."], "caution": "The crystal's structure or ground state is in some doubt; see the notes after the results.", "structure": {"cell": {"a": 7.129, "c": 8.515}, "sites": [["Ba", "4b", 0, 0.5, 0], ["W", "2a", 0, 0, 0.1951], ["S", "2a", 0, 0, 0.9451], ["S", "8c", 0.227, 0.227, 0.2582]], "relaxed_in": "r²SCAN+rVV10", "starting_structure": "a calculated one from the Alexandria database"}, "values": {"refractive_index_at_long_wavelengths": 2.67, "electronic_permittivity": 7.12, "refractive_index_at_589_nm": 3.08, "refractive_index_at_589_nm_by_polarisation": {"across c": 3.24, "along c": 2.81}, "birefringence_at_long_wavelengths": 0.227, "birefringence_at_589_nm": 0.426, "abbe_number": null, "onset_of_direct_absorption_at_1_per_μm_eV": 1.63, "onset_above_band_gap_eV": 0.44, "onset_of_direct_absorption_at_10_per_μm_eV": 1.95, "direct_absorption_at_589_nm_per_μm": 14, "efficiency_of_an_ideal_solar_cell_0.5_μm_thick_by_direct_absorption_percent": 20.5}, "ground_state": {"method": "r²SCAN+rVV10", "program": "dft", "energy_above_hull_meV_per_atom": 57, "magnetic_order": "none"}, "notes_on_the_results": {"notes": ["Every transition is moved up by 0.56 eV, which makes the least direct gap 1.50 eV, as in HSE06. The band gap in HSE06 is 1.20 eV, and without phonons nothing is absorbed between the two.", "The transition across r²SCAN+rVV10's least direct gap, at the zone-boundary point k = (0, 0, 1), is forbidden or nearly so: its Kane energy 2|p|²/m is under 0.01 eV. The first transition at that point whose mean Kane energy is 1 eV or more lies 0.32 eV higher.", "Some polarisation reaches 1 per μm at 1.60 eV, and at 2.08 eV all of them do, a spread of 0.48 eV. By axis, it is first reached at 1.60 eV across c and 2.08 eV along c.", "Up to 9 eV, the mean ε₂, smoothed by 0.1 eV, has peaks of 4.5 at 2.5 eV, 9.9 at 3.6 eV, 3.8 at 5.2 eV and 8.4 at 6.6 eV.", "Light of 589 nm lies above the direct gap, so the index there is the real part of a complex one, which we haven't tested and which can change fast with the wavelength. The mean index doesn't rise from 656 nm to 486, where it is 3.28 and 2.74, so it has no Abbe number.", "Sunlight (AM1.5G) offers 40.1 mA/cm² above the band gap of 1.20 eV, of which a film 500 nm thick on a mirror, with no reflection at its front, absorbs 25.0 by direct transitions. With only the radiative loss of a perfect absorber with that gap, a film's efficiency would be 20.5%. With so indirect a gap a real film also absorbs with a phonon's help, as silicon does, and could be far more efficient.", "The remaining notes are on the crystal's structure and ground state.", "At its size, the gap in r²SCAN+rVV10 is typically 20 to 40% too narrow, by our tests, and can be under half the real one."]}, "run_times": {"this_property": ["HSE06 single point (8 atoms, 4×4×4 k-mesh): 12 s on 16 vCPUs (AMD EPYC).", "r²SCAN+rVV10 single point with independent-particle optics (8 atoms, 144 k-points, 72-point k-mesh for the optics, 87 bands, k·p interpolation between the k-points): 37 s on 4 vCPUs (AMD EPYC).", "r²SCAN+rVV10 single point with independent-particle optics (8 atoms, 144 k-points, 1 k-point for the optics, 28 empty bands): 20 s on 4 vCPUs (AMD EPYC).", "Together these used 7.0 vCPU-minutes."]}}